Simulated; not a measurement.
{"formula": "LiTaO3", "space_group": "R3c", "property": "phonon-limited carrier mobility", "of": {"carriers": "holes"}, "method": {"name": "Iterated Boltzmann equation with all phonons and electron–phonon matrix elements in PBEsol at the structure given, dipoles and quadrupoles included, on bands that our own script fitted to HSE06's, with spin–orbit coupling in the bands but not in the permittivities", "program": "ABINIT 10.8.3, and our DFT code for HSE06's bands", "known_error": "It leaves out defects, dopants, polarons and two-phonon scattering, and our tests, in which ten mobilities came out 0.7 to 3.2 times those measured, had no carriers as slow as these."}, "notes": ["The conductivity mass is the harmonic mean over three axes.", "Values without an axis are means over directions.", "The acoustic phonons' share is that of the resistivity's mean over directions, on the coarser mesh of wavevectors.", "The remaining notes are on the crystal's structure and ground state.", "In a wide-gap oxide of Ti, V, Nb, Ta, Mo or W, the gap in r²SCAN is typically 0 to 15% below the measured edge of absorption, by our tests.", "With spin–orbit coupling a gap in r²SCAN is usually too narrow, so it needn't be nearer the real one than the gap without."], "caution": "The crystal's structure or ground state is in some doubt; see the notes after the results.", "structure": {"cell": {"a": 5.136, "c": 13.8}, "sites": [["Li", "6a", 0, 0, 0], ["Ta", "6a", 0, 0, 0.2168], ["O", "18b", 0.0471, 0.3437, 0.2856]], "relaxed_in": "r²SCAN", "starting_structure": "a measured one from the Crystallography Open Database"}, "values": {"drift_mobility_300K_cm2_per_V_s": 5.3, "drift_mobility_by_axis_300K_cm2_per_V_s": {"a": 5.7, "c": 4.5}, "weighted_mobility_300K_cm2_per_V_s": 51, "diffusion_coefficient_300K_cm2_per_s": 0.14, "momentum_relaxation_time_300K_fs": 8.7, "acoustic_branches_share_of_resistance_to_nearest_5_percent": 10, "conductivity_mass_300K_in_electron_masses": 2.9, "conductivity_mass_by_axis_300K_in_electron_masses": {"a": 2.7, "c": 3.5}, "density_of_states_mass_of_all_valleys_300K_in_electron_masses": 4.5, "effective_density_of_states_300K_1e19_per_cm3": 24, "modelled_seebeck_coefficient_at_1e18_per_cm3_300K_microvolt_per_K": 640, "modelled_highest_power_factor_300K_microwatt_per_cm_K2": 6.1, "electronic_permittivity": 4.3, "static_permittivity": 37.4, "highest_phonon_energy_meV": 111}, "measured": ["The measured static permittivity is 41.7, in the basal plane, at constant strain, at about 296 K, from the permittivity at constant stress, on a single crystal (Kushibiki et al., Journal of Applied Physics, 2002).", "A static permittivity can change greatly with temperature where a phonon is soft."], "ground_state": {"method": "r²SCAN", "program": "our DFT code", "energy_above_hull_meV_per_atom": 0, "magnetic_order": "none"}, "notes_on_the_results": {"notes": ["Of the holes, 77% lie in two valleys near k = (0, 0, 0.5) in the cell's reciprocal vectors and 23% in six valleys near k = (0.17, 0.17, 0) in the cell's reciprocal vectors (73 meV further from the gap). The valleys' places and number are PBEsol's. HSE06 can misplace one valley against another by 0.1 eV, which could change the mobility severalfold. The band nearest the gap holds 91% of the holes, and the next bands hold the rest.", "The permittivities are PBEsol's, with its gap widened by 1.57 eV, as much as HSE06 widens it between PBEsol's edges. With so large a part from the lattice, this calculation tends to overstate the static permittivity, sometimes twofold or more. 1/ε∞ − 1/ε₀, together with the polar phonons' energy, sets how strongly those of long wavelength scatter. The polar phonons that scatter most may lie below the highest. At shorter wavelengths the scattering keeps more of PBEsol's own screening.", "The Seebeck coefficient and the power factor are from a model with these carriers alone, in which the conductivity is a power of the energy, fitted to the Boltzmann equation's solution. The power factor is the highest within the doping that the model covers, at about 3 × 10²⁰ per cm³. The model leaves out scattering by dopants, screening by their carriers, and phonon drag. It also takes all the valleys as one band. Where some lie a little further from the gap, as here, that can leave the power factor too low, by as much as half. In our tests on 19 samples of seven crystals, within the doping that it covers, the model gave 0.3 to 1.4 times the measured Seebeck coefficients, and typically 0.8 times. It gave 1.2 to 6 times four measured power factors. Whether a crystal with so wide a gap can be doped that far isn't calculated. With a third as many wavevectors the power factor is 21% higher.", "With PBEsol's own bands (conductivity mass 3.3 mₑ) and electronic permittivity (5.0), the mobility would be about 0.65 times as high. With a third as many wavevectors for the carriers, the mobility is 8% higher. That is for the mean. The coarser mesh gives 6.2 in the basal plane and 4.8 along c.", "The holes are so heavy that they may be trapped as polarons and hop. Their mobility would then be far lower than the one calculated.", "The remaining notes are on the crystal's structure and ground state.", "Learned potentials relaxed some other structures of this formula and put them higher, and DFT didn't calculate them, so one may still be lower."]}, "run_times": {"this_property": ["ABINIT, PBEsol search for band valleys with its ground state (10 atoms, bands with spin–orbit coupling): 31 min on 32 vCPUs (AMD EPYC).", "ABINIT, PBEsol DFPT electron–phonon coupling with its ground state and iterative Boltzmann mobilities (10 atoms, 3×3×3 q-mesh, k-meshes up to 14×14×14 near the band edge, bands with spin–orbit coupling): 3.0 h on 60 vCPUs (AMD EPYC)."]}}